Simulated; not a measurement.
{"formula": "Ca3Mg7Au4", "space_group": "C2/m", "property": "plasma frequency and Fermi velocity", "method": {"name": "r²SCAN", "program": "The DFT code and BoltzTraP2 26.3.1", "known_error": "In our tests on 28 metals, its plasma frequencies missed the measured ones by 13% in the median and were mostly too high, most of all in the magnets Fe and FeSn, at 1.7 and 2.6 times the measured."}, "notes": ["BoltzTraP2 interpolated the bands from 10944 irreducible k-points. The sums over the Fermi surface are at 300 K, without spin–orbit coupling. The plasma frequency is Drude's, unscreened. All electrons are taken to have one mean free path λ, which isn't calculated. Correlations that make electrons heavier are left out."], "values": {"plasma_frequency_eV": 4.27, "rms_fermi_velocity_1e5_m_per_s": 5.94, "resistivity_times_mean_free_path_1e-16_ohm_m2": 17.3, "lowest_plasma_frequency_eV": 3.39, "highest_plasma_frequency_eV": 5.29, "resistivity_times_mean_free_path_along_best_axis_1e-16_ohm_m2": 11.8, "resistivity_times_mean_free_path_along_worst_axis_1e-16_ohm_m2": 25.2}, "structure": {"cell": {"a": 16.696, "b": 4.399, "c": 10.497, "beta": 123.99}, "sites": [["Ca", "2a", 0, 0, 0], ["Ca", "4i", 0.3079, 0, 0.2943], ["Mg", "2c", 0, 0, 0.5], ["Mg", "4i", 0.1677, 0, 0.4286], ["Mg", "4i", 0.3176, 0, 0.9806], ["Mg", "4i", 0.4893, 0, 0.7088], ["Au", "4i", 0.1124, 0, 0.8234], ["Au", "4i", 0.335, 0, 0.7334]], "relaxed_in": "r²SCAN", "starting_structure": "a calculated one from the Alexandria database"}, "ground_state": {"method": "r²SCAN", "program": "dft", "energy_above_hull_meV_per_atom": 23, "magnetic_order": "none"}, "notes_on_the_results": {"notes": ["The plasma frequency is 5.29 eV along b, 3.90 at 17° from the normal to the bc plane and 3.39 at 17° from c, with a root mean square of 4.27. On their own k-mesh, these sums have 0.45 states per eV and atom at the Fermi level.", "The resistivity times λ is 11.8 × 10⁻¹⁶ Ω m² along b, 20.5 at 19° from [101] and 25.2 at 11° from [10−1], with a harmonic mean of 17.3."]}, "run_times": {"this_property": ["r²SCAN single point with band energies, 24 runs (14 atoms, 144 k-points): from 18 s (bands at 85 k-points) to 65 s (bands at 1,095 k-points) on 16 vCPUs (AMD EPYC), summing to 18 min.", "BoltzTraP2, band interpolation and Boltzmann transport, 4 runs (14 atoms, 9 bands): from 5 s (85 irreducible k-points) to 13 s (1,256 irreducible k-points) on 4 vCPUs (AMD EPYC), summing to 33 s.", "BoltzTraP2, band interpolation and Boltzmann transport, 2 runs (14 atoms, 9 bands): 39 s (3,989 irreducible k-points) and 11 min (10,944 irreducible k-points) on 32 vCPUs (AMD EPYC).", "Together these used 11 vCPU-hours."]}}